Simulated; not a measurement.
{"step": "Hacac* → acac* + H*", "abbreviations": {"Hacac": "acetylacetone (enol), C5H8O2", "acac": "acetylacetonate, C5H7O2"}, "face": "RuAl(110)", "about": "Part of a network of reactions for the thermal atomic layer deposition of RuAl on itself. The slab was cut from the crystal at rev-vdW-DF2's lattice (a = 2.993 Å), and is 6.3 Å thick, with its lowest 50% of atoms held and Al and Ru outermost. In rev-vdW-DF2 its surface energy is 42% above that of the lowest face that was tried, (100), at chemical potentials midway between those of the film's equilibria with its two neighbouring solids. In rev-vdW-DF2's tests of this slab with Cl, CO and an adatom, a finer k-mesh than the energies' moved an energy of adsorption by up to 0.007 eV (0.4%), a wider cell (where the site was the same) by 0.01 eV (0.6%), and more held layers by 0.05 eV (2.7%), where the percentages are of those energies' mean size. The clean slab has no moment in rev-vdW-DF2, but r²SCAN+rVV10 has a magnetic state that is 1 meV an atom lower, which isn't used.", "method": "Plane-wave PAW DFT in our DFT code. rev-vdW-DF2 made the structures and vibrations, from starts that learned potentials proposed, and r²SCAN+rVV10, optB88-vdW and RPBE are single points on those structures. optB88-vdW is close kin to rev-vdW-DF2, so their agreement shows little, and RPBE has no dispersion, so it binds large fragments too weakly. A star marks what is adsorbed. Each fragment is alone in its cell on a clean face, where a film that grows is crowded and rough. Energies are electronic, with no zero-point energy unless they say so. The slab is Al32Ru32, with its lowest 32 atoms held, in a cell of 1.01 nm² by 22.5 Å, with a dipole correction. Its k-mesh is 2×2 shifted for structures and 3×3 for energies, which are extrapolated from a Gaussian smearing of 0.2 eV. Each energy had a search for lower electronic states. rev-vdW-DF2's also tested for a magnet, and the other methods have spin only where it found one. Wavenumbers are with the slab held still, so by the reduced mass the stretch of a bond to one of its atoms is too low, by up to about half where that atom is much the lighter. Reactants and products are each at their lowest found, and apart, from runs that aren't among those timed here. Free molecules and solids were relaxed in rev-vdW-DF2 too, in cells and meshes of their own, and each method has one cutoff for them and the slab. Atoms count as bonded within 1.22 times the sum of their covalent radii plus 0.1 Å, and hollows of different stacking aren't told apart.", "search": "The learned potential PET-MAD began 18 scans and 40 guesses with the bonds half made, and refined the lowest, which it also tried at 24 other places. Another learned potential climbed from 32 copies of the lowest tops. DFT tried 2 of the lowest paths, and a lower one may exist. Moves between sites and conformers are taken to be faster than the step. One calculator jumped between all these structures, which is the likely cause of any warning on its trajectory's energy.", "known_errors": ["Against 15 barriers of small molecules on Ru, Rh, Ir and NiAl, derived from measurements (three are those of functionals that match molecular beams, one of them RPBE), the mean absolute error was 0.41 eV (46% of the mean size) in rev-vdW-DF2, 0.50 (55%) in r²SCAN+rVV10, 0.35 (39%) in optB88-vdW and 0.16 (18%) in RPBE. On average rev-vdW-DF2 put the 7 from the gas 0.56 eV (77%) too low, the 5 splittings on the surface 0.29 eV (31%) too low and the 3 recombinations 0.28 eV (22%) too high. In rev-vdW-DF2, 29 differences between them of over 0.2 eV (0.87 on average) were 58% off, and 86% had the right sign. So rev-vdW-DF2 missed our pass mark (0.2 eV and 25%, with differences under 50% off and 85% right in sign). RPBE met it. Trends between faces are barely tested. No measured case had a halogen, a precursor or a large ligand, or was on Mo or a silicide.", "A random 162 steps were searched again on PET-MAD alone, about three times as hard and from another seed. In rev-vdW-DF2 its top was over 0.1 eV lower (about 14% of a typical barrier) in 24, and that much higher in 11. Only 10 of the lower ones were converged saddles that lead to the products, and those were at most 0.5 eV lower.", "As a test of the program alone, VASP made r²SCAN+rVV10 single points on the same structures for 1099 steps of smaller fragments without spin. Its barriers differed from our DFT code's by a mean 0.004 eV (0.6% of their mean size), and by at most 0.03."], "outcome": "The top is a saddle that was converged on DFT's forces, with a negative curvature along its mode. DFT relaxations from its two sides gave the structures before and after it. Those could stop at 0.05 eV/Å, so either may be a shelf and no true minimum.", "top_above_the_reactants_eV": {"rev-vdW-DF2": 0.37, "r²SCAN+rVV10": 0.44, "optB88-vdW": 0.4, "RPBE": 0.42, "range": "0.07 eV, 17% of their mean size (0.07 eV without RPBE)"}, "top_above_the_free_molecule_eV": {"rev-vdW-DF2": -1.42, "r²SCAN+rVV10": -1.57, "optB88-vdW": -1.36, "RPBE": 0.45, "range": "2.02 eV, 168% of their mean size (0.21 eV without RPBE)", "signs": "differ, but only by RPBE's"}, "reaction_energy_eV": {"rev-vdW-DF2": -0.79, "r²SCAN+rVV10": -0.97, "optB88-vdW": -0.79, "RPBE": -0.75, "range": "0.22 eV, 27% of their mean size (0.18 eV without RPBE)", "signs": "agree"}, "rates": {"about": "By transition-state theory, at kT/h over the highest in free energy of the top and the two sides, with no tunnelling, diffusion or count of equivalent paths. Where two fragments meet, a constant is per site, and is to be multiplied by both coverages. The adsorbate's atoms vibrate harmonically on a rigid slab, with imaginary modes and those under 50 cm⁻¹ raised to that, which understates the entropy of what is loosely bound.", "°C": [200, 300, 400], "forward": {"rev-vdW-DF2_zero_point_change_to_the_top_eV": -0.18, "rev-vdW-DF2_prefactor_over_the_top_at_300_°C_per_s": "6.9e+12", "log10_rate_constant_per_s": {"rev-vdW-DF2": [10.8, 11.2, 11.5], "r²SCAN+rVV10": [10.1, 10.6, 11.0], "optB88-vdW": [10.5, 11.0, 11.3], "RPBE": [10.3, 10.8, 11.2], "range": [0.7, 0.6, 0.5], "range_without_RPBE": [0.7, 0.6, 0.5]}}, "backward": {"rev-vdW-DF2_zero_point_change_to_the_top_eV": -0.05, "rev-vdW-DF2_prefactor_over_the_top_at_300_°C_per_s": "9.8e+12", "log10_rate_constant_per_s": {"rev-vdW-DF2": [1.1, 3.2, 4.7], "r²SCAN+rVV10": [-1.5, 1.1, 2.9], "optB88-vdW": [0.8, 3.0, 4.5], "RPBE": [1.1, 3.2, 4.7], "range": [2.6, 2.1, 1.8], "range_without_RPBE": [2.6, 2.1, 1.8]}}, "from_the_gas": {"about": "Of an ideal gas that is trapped at every collision, and then either leaves or takes this step, on 15 sites a nm².", "collisions_per_site_and_s_at_10_Pa": [8100.0, 7300.0, 6800.0], "log10_chance_per_collision": {"rev-vdW-DF2": [0.0, 0.0, 0.0], "r²SCAN+rVV10": [0.0, 0.0, 0.0], "optB88-vdW": [0.0, 0.0, 0.0], "RPBE": [-10.1, -9.5, -9.0], "range": [10.1, 9.5, 9.0], "range_without_RPBE": [0.0, 0.0, 0.0]}}}, "in_rev-vdW-DF2": {"apart": {"Hacac*": "C to 1 Ru (×3); O to 2 Al and 1 Ru; O to 1 Al", "acac*": "C to 1 Ru (×3); O to 1 Al; O to 1 Al and 1 Ru", "H*": "H to 2 Ru"}, "along_the_path": {"before": {"eV_against_the_top_on_the_structures_mesh": -0.38, "parting_O14–H15_Å": 0.99, "bonded": "C to 1 Ru (×3); O to 2 Al and 1 Ru; O to 1 Al"}, "top": {"eV_against_the_top_on_the_structures_mesh": 0.0, "parting_O14–H15_Å": 1.3, "bonded": "C to 1 Ru (×3); O to 2 Al and 1 Ru; O to 1 Al; H to 1 Ru"}, "after": {"eV_against_the_top_on_the_structures_mesh": -1.25, "parting_O14–H15_Å": 3.17, "bonded": "C to 1 Ru (×3); O to 1 Al and 1 Ru; O to 1 Al; H to 1 Al and 2 Ru"}}, "at_the_top": {"bonds_to_the_slab_Å": {"C5–Ru(s)": [2.11], "O6–Al(s)": [1.97, 2.28], "O6–Ru(s)": [2.2], "C7–Ru(s)": [2.17], "C9–Ru(s)": [2.33], "O14–Al(s)": [1.97], "H15–Ru(s)": [1.88]}, "own_bonds_Å": {"C1–C5": 1.51, "C5–O6": 1.41, "C5–C7": 1.49, "C7–C9": 1.43, "C9–C10": 1.51, "C9–O14": 1.41}, "bader_charge_e": -1.43, "bader_charges_e": {"C1": 0.03, "C5": 0.37, "O6": -1.26, "C7": -0.12, "C9": 0.34, "C10": 0.03, "O14": -1.14}, "work_function_eV": {"clean": 4.91, "with_it": 4.35}, "d_band_centre_of_the_bonded_atoms_when_clean_eV": -0.83, "largest_move_of_a_slab_atom_Å": 0.15, "wavenumbers_cm-1": "1183i 108 121 146 175 209 233 238 255 285 311 340 382 457 482 512 551 561 765 797 821 844 926 980 988 1005 1019 1107 1130 1184 1233 1343 1352 1392 1412 1418 1425 1442 2905 2913 2972 2975 2990 3024 3035", "structure_Å": "C1 0.00 0.00 3.08; H2 0.76 -0.77 3.28; H3 0.50 0.95 2.85; H4 -0.61 0.13 4.00; C5 -0.89 -0.44 1.95; O6 -1.70 0.59 1.42; C7 -1.65 -1.71 2.08; H8 -2.58 -1.62 2.66; C9 -1.02 -2.99 2.14; C10 -1.52 -4.04 3.10; H11 -1.19 -5.05 2.81; H12 -1.11 -3.84 4.10; H13 -2.62 -4.03 3.15; O14 0.38 -3.01 2.00; H15 0.79 -4.10 1.44; Ru(s) -0.24 -0.16 -0.04; Al(s) -1.15 2.31 0.04; Al(s) -2.95 -0.06 0.04; Ru(s) -2.05 -2.52 0.11; Al(s) 0.63 -2.58 0.10; Ru(s) 1.38 -5.08 -0.06"}}, "notes": ["No barrier was sought between the gas and its adsorbed state."], "run_times": ["a search for a fragment's poses with the learned potential PET-MAD (79 atoms): 484 s on 16 vCPUs (AMD EPYC).", "a search for a step's saddles with the learned potential PET-MAD (79 atoms): 276 s on 16 vCPUs (AMD EPYC).", "rev-vdW-DF2 search for a saddle and its ends in our DFT code, with the learned potential PET-MAD choosing the steps (79 atoms): 386 s on 16 vCPUs (AMD EPYC).", "rev-vdW-DF2 relaxation of a slab in our DFT code (64 atoms): 22 s on 16 vCPUs (AMD EPYC).", "rev-vdW-DF2 single point on a slab in our DFT code, with a search for lower electronic states, 3 runs (64 to 79 atoms): 40 to 566 s each on 16 vCPUs (AMD EPYC, Intel Xeon).", "r²SCAN+rVV10 single point on a slab in our DFT code, with a search for lower electronic states, 2 runs (64 to 79 atoms): 60 to 92 s each on 16 vCPUs (AMD EPYC).", "optB88-vdW single point on a slab in our DFT code, with a search for lower electronic states, 2 runs (64 to 79 atoms): 61 to 66 s each on 16 vCPUs (Intel Xeon).", "RPBE single point on a slab in our DFT code, with a search for lower electronic states, 2 runs (64 to 79 atoms): 22 to 29 s each on 16 vCPUs (AMD EPYC, Intel Xeon).", "searches for saddles and their ends with a learned potential, and not DFT (79 atoms): 9 s on one shared H100.", "rev-vdW-DF2 force constants of an adsorbate by finite differences in our DFT code, 3 runs (79 atoms): 370 to 545 s each on 16 vCPUs (AMD EPYC, Intel Xeon)."]}